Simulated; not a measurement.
{"reaction": "BH2(SMe) → BH2 + SMe", "what": "Loss of SMe from (methanethiolato)borane as a radical, in the gas", "ligands": {"SMe": "methanethiolato"}, "about": "Each species is calculated as one uncharged molecule in vacuum, in its lowest form found, whatever its form in a real solid, liquid or vapour. Molecules are chosen to fill series, and some have never been made.", "series": ["Loss of SMe from MH2(SMe) as a radical, in the gas", "Loss of X from BH2X as a radical, in the gas", "Loss of SMe from B(SMe)Z2 as a radical, in the gas"], "method": {"program": "The DFT code, in Gaussian basis sets, with all electrons and scalar relativity (X2C).", "structures": "Shapes, conformers and spins were searched with the learned potential OrbMol-v2. The lowest few of each spin were then relaxed in PBE0-D3(BJ), which also gave the harmonic vibrations. That used x2c-TZVPPall on C and H, and the energies' basis on other atoms.", "energies": "Single points on those structures, each with a search for lower electronic states, in x2c-TZVPPall (quadruple zeta from K on) with added diffuse functions, and with no counterpoise correction. Open shells are unrestricted, and so is a singlet where that lowers it. Each species has the spin that is lowest in ωB97M-V, which is the main method. ωB97M(2) is a double hybrid.", "CCSD(T)": "On restricted Hartree–Fock orbitals, in x2c-TZVPPall, plus MP2's change on going to x2c-QZVPPall with added diffuse functions. Hf to Hg instead have cc-pwCVTZ-PP and cc-pwCVQZ-PP, with core potentials. The valence is correlated, with any shells just under it, and the rest is frozen. It isn't extrapolated to a complete basis.", "thermal_terms": "An ideal gas at 1 bar, of rigid rotors with PBE0-D3(BJ)'s unscaled harmonic vibrations. The entropy of modes under about 100 cm⁻¹ is damped by Grimme's formula. Only one conformer counts, so entropies and free energies of floppy molecules are rough. All the methods share these terms, and the spin–orbit shift.", "charges_and_bond_orders": "Intrinsic charges and spin populations come from the DFT code's own form of intrinsic atomic orbitals, and bond orders are Wiberg–Mayer indices in similar orbitals.", "spin_orbit_coupling": "Only degenerate radicals' first-order lowering is counted, from their PBE0 orbitals, or for a free atom from the DFT code's built-in PBE atom."}, "check_against_measurements": "This reaction counts as unchecked, as the check had too few cases like it. On 36 measured main-group bond enthalpies (nearly all to H, halogens or alkyls, and none of them to Ga or In), ωB97M-V is off by a mean of 10 kJ/mol (3.1%), and passes the marks that were set beforehand.", "check_of_the_search": "Of 139 random reactions that were searched again, with 2.5 times the effort and other random starts, 0 of 263 species and 2 of 32 saddles came out over 4 kJ/mol lower. The largest fall in a barrier was 41 kJ/mol (13%). The reaction enthalpies moved by a mean of 0.1 kJ/mol (0.04%). That leaves out 1 whose repeat hadn't ended.", "products_less_reactants": {"enthalpy_at_298_K_kJ_per_mol": {"ωB97M-V": 470.9, "PBE0-D3(BJ)": 462.3, "r²SCAN-D4": 453.1, "ωB97M(2)": 469.1, "CCSD(T)": 461.3}, "agreement": "The 5 values agree on its sign. They span 18 kJ/mol, or 4% of ωB97M-V's.", "its_parts_kJ_per_mol": {"ωB97M-V electronic energy": 492.3, "spin–orbit shift": -2.2, "PBE0-D3(BJ) zero-point energy": -25.9, "heating to 298 K": 6.6}, "PBE0-D3(BJ)_entropy_at_298_K_J_per_mol_K": 153, "ωB97M-V_Gibbs_energy_at_1_bar_kJ_per_mol": {"298 K": 425, "500 K": 393, "700 K": 360}, "D3(BJ)_dispersion's_part_of_PBE0's_value_kJ_per_mol": 5.0}, "the_broken_bond_in_PBE0-D3(BJ)": {"ligand": "SMe", "distances_Å": {"B–S": 1.75}, "bond_order": 1.56, "relaxed_force_constant_N_per_m": 385, "ligand's_intrinsic_charge_e": 0.16, "ligand's_Bader_charge_e": -0.59, "electronic_energy_to_part_the_unrelaxed_fragments_kJ_per_mol": 486, "their_relaxation_afterwards_kJ_per_mol": {"the rest": -1, "the ligand": -1}}, "ceilings_on_the_rate": {"method": "A rough ceiling, as no path was searched: the equilibrium constant, times the rate at which the two products would rejoin if every collision of hard spheres 5 Å across did so, and at most kT/h. A barrier to rejoining, a change of spin or the need to line up makes the real rate lower, perhaps by powers of ten. It's the forward rate alone, in the high-pressure limit, so a small molecule at a reactor's pressure can be far slower, and a surface far faster. The rates aren't checked against measurements, and an error of 10 kJ/mol changes one 8-fold at 300 °C. The methods share their entropies, whose error can be tenfold too, and isn't in the spread.", "200 °C": {"log10_of_the_rate_per_s": {"ωB97M-V": -33.8, "PBE0-D3(BJ)": -32.8, "r²SCAN-D4": -31.8, "ωB97M(2)": -33.6, "CCSD(T)": -32.7}, "spread_across_methods_in_powers_of_ten": 2.0, "in_ωB97M-V": {"set_by": "the products' parting", "ΔH_kJ_per_mol": 472, "log10_of_the_prefactor_of_exp(−ΔH/RT)_per_s": 18.3}}, "300 °C": {"log10_of_the_rate_per_s": {"ωB97M-V": -24.7, "PBE0-D3(BJ)": -23.9, "r²SCAN-D4": -23.1, "ωB97M(2)": -24.5, "CCSD(T)": -23.8}, "spread_across_methods_in_powers_of_ten": 1.6, "in_ωB97M-V": {"set_by": "the products' parting", "ΔH_kJ_per_mol": 472, "log10_of_the_prefactor_of_exp(−ΔH/RT)_per_s": 18.3}}, "400 °C": {"log10_of_the_rate_per_s": {"ωB97M-V": -18.3, "PBE0-D3(BJ)": -17.6, "r²SCAN-D4": -16.9, "ωB97M(2)": -18.2, "CCSD(T)": -17.6}, "spread_across_methods_in_powers_of_ten": 1.4, "in_ωB97M-V": {"set_by": "the products' parting", "ΔH_kJ_per_mol": 472, "log10_of_the_prefactor_of_exp(−ΔH/RT)_per_s": 18.3}}}, "species": [{"species": "BH2(SMe)", "name": "(methanethiolato)borane", "formula": "CH5BS", "spin": "singlet", "starts_relaxed": {"by the learned potential": 24, "by DFT, until clearly higher": 3}, "in_PBE0-D3(BJ)": {"bonds_to_the_centre": [{"ligand": "H", "count": 2, "distances_Å": {"B–H": 1.193}, "bond_order": 0.98, "relaxed_force_constant_N_per_m": 377, "ligand's_intrinsic_charge_e": 0.02}, {"ligand": "SMe", "count": 1, "distances_Å": {"B–S": 1.75}, "bond_order": 1.56, "relaxed_force_constant_N_per_m": 385, "ligand's_intrinsic_charge_e": 0.16}], "angles_degrees": {"H–B–H": [123], "H–B–S": [116, 121]}, "centre's_charge_e": {"intrinsic": -0.23, "Bader": 1.83}, "dipole_moment_D": 1.73, "highest_filled_level_eV": -7.85, "orbital_gap_eV": 6.75, "zero_point_energy_kJ_per_mol": 157.0, "entropy_at_298_K_J_per_mol_K": 285, "strongest_harmonic_infrared_bands_[cm⁻¹,km/mol]": [[853, 20], [1187, 47], [2592, 83], [2696, 79], [3071, 15]], "atoms_Å": "B 0.000 0.000 0.000; H -0.596 0.804 -0.649; H 0.929 0.283 0.691; C -1.872 -1.806 -1.133; S -0.455 -1.689 -0.014; H -2.725 -2.201 -0.585; H -1.626 -2.485 -1.947; H -2.111 -0.822 -1.531"}}, {"species": "BH2", "name": "boron dihydride", "formula": "H2B", "spin": "doublet", "⟨S²⟩_in_ωB97M-V": 0.751, "starts_relaxed": {"by the learned potential": 8, "by DFT, until clearly higher": 3}, "in_PBE0-D3(BJ)": {"bonds_to_the_centre": [{"ligand": "H", "count": 2, "distances_Å": {"B–H": 1.191}, "bond_order": 1.0, "relaxed_force_constant_N_per_m": 385, "ligand's_intrinsic_charge_e": 0.03}], "angles_degrees": {"H–B–H": [129]}, "centre's_charge_e": {"intrinsic": -0.07, "Bader": 1.27}, "centre's_intrinsic_spin_population": 1.02, "dipole_moment_D": 0.5, "highest_filled_level_eV": -6.16, "orbital_gap_eV": 3.82, "zero_point_energy_kJ_per_mol": 37.8, "entropy_at_298_K_J_per_mol_K": 194, "strongest_harmonic_infrared_bands_[cm⁻¹,km/mol]": [[978, 8], [2583, 14], [2755, 93]], "atoms_Å": "B 0.000 0.000 0.000; H -1.164 -0.142 0.206; H 0.718 -0.601 -0.736"}}, {"species": "SMe", "name": "methanethiyl radical", "formula": "CH3S", "smiles": "C[S]", "spin": "doublet", "⟨S²⟩_in_ωB97M-V": 0.753}], "run_times": ["search over shapes, conformers and spins, with the learned potential OrbMol-v2, 3 runs (3 to 8 atoms): 11 to 29 s each on 4 vCPUs (AMD EPYC, Intel Xeon).", "PBE0-D3(BJ) relaxations and vibrations, in the DFT code, 3 runs (3 to 8 atoms): 30 to 43 s each on 4 vCPUs (AMD EPYC).", "single points in four functionals, with PBE0's charges and bond orders, in the DFT code, 3 runs (3 to 8 atoms): 19 to 25 s each on 4 vCPUs (AMD EPYC).", "CCSD(T) in a triple-zeta basis, and MP2 in a quadruple-zeta one, in the DFT code (8 atoms): 15 s on 8 vCPUs (AMD EPYC).", "CCSD(T) in a triple-zeta basis, and MP2 in a quadruple-zeta one, in the DFT code, 2 runs (3 to 5 atoms): 8 to 15 s each on 4 vCPUs (AMD EPYC).", "PBE0-D3(BJ) single points of the two unrelaxed fragments, in the DFT code (3 atoms): 7 s on 4 vCPUs (AMD EPYC)."]}